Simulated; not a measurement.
{"formula": "La5Ru2Sn", "space_group": "I4/mcm", "property": "surface energy and work function", "of": {"face": "(0 0 1)", "terminations": ["Sn, with 2 La at 1.71 Å beneath it as cut", "2 La, with LaRu2 at 1.87 Å beneath it as cut"]}, "method": {"name": "r²SCAN on a slab", "program": "dft", "known_error": "In our r²SCAN tests, work functions were 0.2 eV too low on average and up to 0.7 (37 faces of 16 crystals), and five elements' mean surface energies within 21% of measurement; compounds' are untested."}, "notes": ["The surface stress is rough: in our test on one face of a metal, it went from 0.8 to 1.9 N/m with the mesh and the thickness.", "The cut breaks 15.5 La–Sn (3.46 to 3.58 Å) and 6.2 La–La (3.96 Å) bonds per nm², for the two new faces together.", "The slab's two sides differ, so its energy and stress are their means, and any pair of numbers is in the order of the terminations.", "The slab is bare and stoichiometric. A learned potential (PET-OMat) chose its cut and starting positions, from which r²SCAN relaxed it, with its middle held. A reconstruction may have been missed, and no other thickness was tried.", "The values leave out spin–orbit coupling."], "values": {"mean_surface_energy_J_per_m2": 0.81, "work_function_eV": [4.79, 2.55], "mean_tensile_surface_stress_averaged_over_directions_N_per_m": 0.2, "outer_atoms_move_out_from_slab_middle_A": [{"Sn": -0.17}, {"La": -0.06}]}, "structure": {"cell": {"a": 8.04, "c": 14.301}, "sites": [["La", "4c", 0, 0, 0], ["La", "16l", 0.162, 0.662, 0.1305], ["Ru", "8h", 0.3509, 0.8509, 0], ["Sn", "4a", 0, 0, 0.25]], "relaxed_in": "r²SCAN", "starting_structure": "a calculated one from the Alexandria database", "slab": {"atoms": 32, "thickness_A": 14.3, "surface_cell": {"a": 8.04, "b": 8.04, "gamma": 90.0}}}, "ground_state": {"method": "r²SCAN", "program": "dft", "energy_above_hull_meV_per_atom": 30, "magnetic_order": "none"}, "notes_on_the_results": {"notes": ["Another cut of this face gives 0.77 J/m²."]}, "run_times": {"this_property": ["The learned potential PET-OMat, first guess at the structure, which DFT may not use (16 atoms): 10 s on 4 vCPUs (AMD EPYC).", "The learned potential PET-OMat, screening and relaxations of candidate slabs, 3 runs (at most 112 atoms): from 78 s (1 face) to 6.2 min (13 faces) on 16 vCPUs (AMD EPYC), summing to 9.2 min.", "r²SCAN relaxation in a fixed cell, 7 runs (cell with vacuum): from 40 s (32 atoms, 16 k-points, 8 steps) to 8.3 min (64 atoms, 12 k-points, 10 steps) on 16 vCPUs, summing to 18 min.", "r²SCAN single point, 11 runs: from 23 s (32 atoms, 49 k-points, cell with vacuum) to 4.2 min (32 atoms, 240 k-points) on 16 vCPUs, summing to 19 min.", "Together these used 12 vCPU-hours.", "These runs were for 7 cuts of its faces together."]}}